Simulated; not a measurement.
{"formula": "Tl3ThF7", "space_group": "Cm", "property": "spin–orbit splittings at the band edges", "method": {"name": "r²SCAN with spin–orbit coupling", "program": "dft", "known_error": "In our tests on 11 semiconductors with no atom heavier than tellurium, r²SCAN's split-off energies were typically 5% under the measured ones (in Carrier and Wei, arXiv:cond-mat/0403409), while its gaps are usually too narrow, and its spin splittings have had only one test against measurement (Sakano et al., arXiv:1205.3005)."}, "notes": ["The bands, and so the gap, were made self-consistent with spin–orbit coupling, with no atom moved.", "Coordinates of k are in the reciprocal axes of the conventional cell.", "The remaining notes are on the crystal's structure and ground state.", "Without spin–orbit coupling, the gap in r²SCAN of a halide of Tl or Pb is typically about 10% too narrow.", "With spin–orbit coupling a gap in r²SCAN is usually too narrow, so it needn't be nearer the real one than the gap without."], "structure": {"cell": {"a": 8.57, "b": 8.52, "c": 7.136, "beta": 118.4}, "sites": [["Tl", "2a", 0, 0, 0], ["Tl", "4b", 0.0118, 0.2481, 0.477], ["Th", "2a", 0.4615, 0, 0.9438], ["F", "2a", 0.1521, 0, 0.7701], ["F", "2a", 0.3756, 0, 0.203], ["F", "2a", 0.607, 0, 0.7436], ["F", "4b", 0.1536, 0.3219, 0.1682], ["F", "4b", 0.3746, 0.2308, 0.7496]], "relaxed_in": "r²SCAN", "starting_structure": "a calculated one from the Alexandria database"}, "values": {"r²SCAN_gap_without_the_coupling_eV": 4.53, "r²SCAN_gap_with_the_coupling_eV": 4.35, "valence_top_at": "zone-boundary point k = (0.5, 0.5, 0)", "conduction_bottom_at": "near k = (0.96, 0, −0.28)", "valence_spin_splitting_meV": 0, "valence_spin_splitting_coefficient_α_eV_Å": 0.05, "conduction_spin_splitting_meV": 29}, "ground_state": {"method": "r²SCAN", "program": "dft", "energy_above_hull_meV_per_atom": 40, "magnetic_order": "none"}, "notes_on_the_results": {"notes": ["Without the coupling, neither edge is a threefold level that lies clear of the other bands, so no split-off energy is given.", "Spins at the valence edge: the band's two branches lie within 1 meV of each other. Near the zone-boundary point k = (0.5, 0.5, 0) they part by 2αk, with a linear coefficient α of 0.05 eV Å roughly along [0 0 1], under 0.05 roughly along [1 −3 0], and next to nothing at right angles to both. The spins mix Rashba's pattern with a radial one. Their component along any one axis makes up at most 87% of their squared length, with each direction of k weighted by its splitting squared. The points that are equivalent to it, or nearly, have other axes, and over them all the share is 73%. Rashba's pattern makes up 32% of the spins' squared length, with the same weights.", "Spins at the conduction edge: the band's two branches lie 29 meV apart, with their spins along [0 1 0]. The edge is a valley away from the k-points at which time reversal makes them meet, so it has no linear coefficient. Of such points the band comes nearest to the edge at the zone-boundary point k = (1, 0, −0.5), 52 meV higher, near which its branches part by 2αk, with α of 0.16 eV Å roughly along [1 0 3], 0.08 along [0 1 0], and next to nothing at right angles to both.", "The remaining notes are on the crystal's structure and ground state.", "The crystal lies 40 meV per atom above another structure of this formula, one from the Materials Project in space group Cmcm."]}, "run_times": {"this_property": ["r²SCAN+SOC single point with band energies (11 atoms, 45 k-points, with a search for the band edges over many further k-points): 50 s on 16 vCPUs (Intel Xeon)."]}}